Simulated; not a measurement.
{"series": "Ions by the loss of CO from MoBrₙ(CO)2, in the gas", "what_changes": "the number of Br ligands, n", "about": "These values are gathered from the members' own records, and the series may have further members that aren't given here. A pair of members is compared in the methods that have both. The methods disagree on it if two put it in opposite orders, each by more than any stated margin, and it's otherwise too close to tell if one is within that margin. Signs are counted likewise. A percentage is null where the mean size is within the margin. Agreement between methods doesn't show that they're right.", "quantities": [{"quantity": "the threshold at 0 K of dissociative ionisation, in eV", "methods_and_checks": ["A threshold is the least energy that an electron has to bring for the parts at rest, with no barrier or resonance calculated, and a negative one means that the step gives out energy. Single points in PySCF, in a triple-zeta basis with diffuse functions (quadruple zeta for CCSD(T)), on ωB97X-D3(BJ) structures, with a shared spin–orbit shift and, unless the value is vertical, zero-point energy. A member may never have been made. Each ion has the lowest form that any start reached. Other isomers weren't searched for, and may lie lower. The check that follows covers only the members that are marked as within it. On 16 measured thresholds of dissociative ionisation (of halomethanes, three hydrides and three carbonyls), ωB97M-V is off by a mean of 0.25 eV (2.1%), which passes the limit of 3% that was set beforehand, as do its trends."], "members": [{"member": "e⁻ + Mo(CO)2 → Mo(CO)⁺ + CO + 2 e⁻", "note": "CCSD(T) is unsure, since its triples move it by 0.85 eV for this value. The singlet of Mo(CO)2 lies too close to its triplet to be sure of its spin.", "ωB97M-V": 7.72, "PBE0-D3(BJ)": 8.34, "r²SCAN-D4": 8.65, "B2GP-PLYP-D3(BJ)": 8.38, "CCSD(T)": 8.02}, {"member": "e⁻ + MoBr(CO)2 → MoBr(CO)⁺ + CO + 2 e⁻", "note": "The methods disagree on the spin of MoBr(CO)2: the doublet is lower in B2GP-PLYP-D3(BJ), by up to 0.06 eV. The relaxed MoBr(CO)2 is taken as the quartet in every method.", "ωB97M-V": 9.05, "PBE0-D3(BJ)": 9.45, "r²SCAN-D4": 9.62, "B2GP-PLYP-D3(BJ)": 9.36, "CCSD(T)": 9.22}, {"member": "e⁻ + MoBr2(CO)2 → MoBr2(CO)⁺ + CO + 2 e⁻", "ωB97M-V": 9.67, "PBE0-D3(BJ)": 10.0, "r²SCAN-D4": 10.13, "B2GP-PLYP-D3(BJ)": 9.93, "CCSD(T)": 9.79}], "agreement": {"margin": 0.05, "all methods": {"on_each_member's_sign": {"agree": 3, "disagree": 0}, "on_each_pair's_order": {"agree": 3, "disagree": 0}}, "PBE0-D3(BJ) against ωB97M-V": {"on_each_member's_sign": {"agree": 3, "disagree": 0}, "on_each_pair's_order": {"agree": 3, "disagree": 0}, "mean_difference": 0.45, "mean_absolute_difference_as_percent_of_the_mean_size": 5.1, "mean_absolute_difference_in_changes_between_members_as_percent_of_their_mean_size": 14.9}, "r²SCAN-D4 against ωB97M-V": {"on_each_member's_sign": {"agree": 3, "disagree": 0}, "on_each_pair's_order": {"agree": 3, "disagree": 0}, "mean_difference": 0.653, "mean_absolute_difference_as_percent_of_the_mean_size": 7.4, "mean_absolute_difference_in_changes_between_members_as_percent_of_their_mean_size": 24.1}, "B2GP-PLYP-D3(BJ) against ωB97M-V": {"on_each_member's_sign": {"agree": 3, "disagree": 0}, "on_each_pair's_order": {"agree": 3, "disagree": 0}, "mean_difference": 0.41, "mean_absolute_difference_as_percent_of_the_mean_size": 4.7, "mean_absolute_difference_in_changes_between_members_as_percent_of_their_mean_size": 20.5}, "CCSD(T) against ωB97M-V": {"on_each_member's_sign": {"agree": 3, "disagree": 0}, "on_each_pair's_order": {"agree": 3, "disagree": 0}, "mean_difference": 0.197, "mean_absolute_difference_as_percent_of_the_mean_size": 2.2, "mean_absolute_difference_in_changes_between_members_as_percent_of_their_mean_size": 9.2}}}, {"quantity": "the threshold at 0 K of dissociative attachment, with the electron on what remains, in eV", "methods_and_checks": ["A threshold is the least energy that an electron has to bring for the parts at rest, with no barrier or resonance calculated, and a negative one means that the step gives out energy. Single points in PySCF, in a triple-zeta basis with diffuse functions (quadruple zeta for CCSD(T)), on ωB97X-D3(BJ) structures, with a shared spin–orbit shift and, unless the value is vertical, zero-point energy. A member may never have been made. Each ion has the lowest form that any start reached. Other isomers weren't searched for, and may lie lower. Thresholds of attachment aren't checked against measurements."], "members": [{"member": "e⁻ + Mo(CO)2 → Mo(CO)⁻ + CO", "note": "The methods disagree on the spin of Mo(CO)⁻: the doublet is lower in B2GP-PLYP-D3(BJ), by up to 0.11 eV. The relaxed Mo(CO)⁻ is taken as the quartet in every method. The singlet of Mo(CO)2 lies too close to its triplet to be sure of its spin. Its own record has more doubts.", "ωB97M-V": 0.72, "PBE0-D3(BJ)": 1.13, "r²SCAN-D4": 1.25, "B2GP-PLYP-D3(BJ)": 1.38, "CCSD(T)": 0.71}, {"member": "e⁻ + MoBr(CO)2 → MoBr(CO)⁻ + CO", "note": "The methods disagree on the spin of MoBr(CO)2: the doublet is lower in B2GP-PLYP-D3(BJ), by up to 0.06 eV. The relaxed MoBr(CO)2 is taken as the quartet in every method.", "ωB97M-V": -0.22, "PBE0-D3(BJ)": -0.08, "r²SCAN-D4": -0.03, "B2GP-PLYP-D3(BJ)": 0.06, "CCSD(T)": -0.34}, {"member": "e⁻ + MoBr2(CO)2 → MoBr2(CO)⁻ + CO", "ωB97M-V": -0.93, "PBE0-D3(BJ)": -0.6, "r²SCAN-D4": -0.43, "B2GP-PLYP-D3(BJ)": -0.55, "CCSD(T)": -0.92}], "agreement": {"margin": 0.05, "all methods": {"on_each_member's_sign": {"agree": 2, "disagree": 1}, "on_each_pair's_order": {"agree": 3, "disagree": 0}}, "PBE0-D3(BJ) against ωB97M-V": {"on_each_member's_sign": {"agree": 3, "disagree": 0}, "on_each_pair's_order": {"agree": 3, "disagree": 0}, "mean_difference": 0.293, "mean_absolute_difference_as_percent_of_the_mean_size": 47.1, "mean_absolute_difference_in_changes_between_members_as_percent_of_their_mean_size": 16.4}, "r²SCAN-D4 against ωB97M-V": {"on_each_member's_sign": {"agree": 2, "disagree": 0, "too_close_to_tell": 1}, "on_each_pair's_order": {"agree": 3, "disagree": 0}, "mean_difference": 0.407, "mean_absolute_difference_as_percent_of_the_mean_size": 65.2, "mean_absolute_difference_in_changes_between_members_as_percent_of_their_mean_size": 20.6}, "B2GP-PLYP-D3(BJ) against ωB97M-V": {"on_each_member's_sign": {"agree": 2, "disagree": 1}, "on_each_pair's_order": {"agree": 3, "disagree": 0}, "mean_difference": 0.44, "mean_absolute_difference_as_percent_of_the_mean_size": 70.6, "mean_absolute_difference_in_changes_between_members_as_percent_of_their_mean_size": 23.0}, "CCSD(T) against ωB97M-V": {"on_each_member's_sign": {"agree": 3, "disagree": 0}, "on_each_pair's_order": {"agree": 3, "disagree": 0}, "mean_difference": -0.04, "mean_absolute_difference_as_percent_of_the_mean_size": 7.5, "mean_absolute_difference_in_changes_between_members_as_percent_of_their_mean_size": 7.9}}}]}